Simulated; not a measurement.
{"formula": "Sr3Rh4Cu2", "space_group": "C2/m", "property": "orbital make-up of the electronic states", "method": {"name": "r²SCAN, with Löwdin's projections of the states", "program": "our DFT code", "known_error": "In our tests on 61 crystals, our DFT code and VASP agreed within 0.05 eV on a centre and 1 point on a share nine times in ten, but another choice of orbitals often changes a share by 10 to 60% of itself, and typically moves a centre by 0.1 eV, or by 0.3 for an early metal's d and 0.7 for a metal's p."}, "notes": ["Our DFT code projects the states on free atoms' orbitals, made orthogonal by Löwdin's method, and our own script averages over energy, so counts and shares are approximate.", "A shell's centre is the mean energy of the middle 80% of its filled states, over all its element's atoms, and its marks are the means around their 10% and 90% points. Its count includes its share of the bonds, so a formally empty shell has one too.", "Energies are from the Fermi level, and states are counted down to −12 eV. A shell may have gaps between its marks, so its centre is a mean and needn't be a level. Weight in a distant band can pull a mark far out, and the centre too.", "Densities of states are of both spins, and are converged to about 5%, except beside narrow peaks and in dips. Those at the Fermi level are averaged over about 0.1 eV, so beside a steep edge they take in its tail.", "The rest of the states lies in shells that aren't named, such as most elements' outer s, or in no orbital, as between the atoms. Most metals' empty p shells aren't projected on, so their neighbours' counts and shares take in part of that weight.", "The empty d shell of Sr is projected on for the shares, and not for the counts.", "The d shell of Sr is wide enough to take in part of the neighbours' states, so its weight at the Fermi level can be too high."], "caution": "The crystal's structure or ground state is in some doubt; see the notes after the results.", "values": {"filled_shells": {"Rh 4d": {"electrons_per_atom": 8.6, "centre_eV": -2.25, "lower_mark_eV": -4.1, "upper_mark_eV": -0.8}, "Cu 3d": {"electrons_per_atom": 9.8, "centre_eV": -2.61, "lower_mark_eV": -3.7, "upper_mark_eV": -1.4}}, "states_at_the_fermi_level_per_eV_per_atom": 0.51, "mean_states_per_eV_per_atom_in_ranges_from_the_fermi_level": {"−1.5 to 0 eV": 1.11, "−0.3 to 0 eV": 0.49, "0 to 0.3 eV": 0.66, "0 to 1.5 eV": 0.53}, "shares_at_the_fermi_level_percent": {"Rh 4d": 65, "Sr 4d": 12, "Cu 3d": 7, "the rest": 16}, "states_at_the_fermi_level_per_eV_per_atom_of_its_element": {"Sr 4d": 0.18, "Rh 4d": 0.75, "Cu 3d": 0.15}}, "structure": {"cell": {"a": 10.801, "b": 4.407, "c": 8.423, "beta": 104.11}, "sites": [["Sr", "2a", 0, 0, 0], ["Sr", "4i", 0.3756, 0, 0.6242], ["Rh", "4i", 0.0846, 0, 0.6309], ["Rh", "4i", 0.243, 0, 0.9182], ["Cu", "4i", 0.3291, 0, 0.2306]], "relaxed_in": "r²SCAN", "starting_structure": "a calculated one from the Alexandria database"}, "ground_state": {"method": "r²SCAN", "program": "our DFT code", "energy_above_hull_meV_per_atom": 32, "magnetic_order": "antiferromagnetic", "kind_of_order_is_decided_in_this_method": false}, "notes_on_the_results": {"notes": ["Within 1.5 eV of the Fermi level the density of states, per eV and atom and averaged over about 0.1 eV, is highest (2.26) at −1.45 eV. Within 1.5 eV of the Fermi level it is lowest (0.43) at −0.10 eV.", "The remaining notes are on the crystal's structure and ground state.", "The magnetic order is undecided, since the lowest states are too close to rank with confidence. DFT often gives a metal weak moments that the real one lacks, so this one's may not be real.", "The ground state leaves out spin–orbit coupling, which is strong on Rh, and can change or remove the moments, and with them the order and any gap."]}, "run_times": {"this_property": ["Our DFT code, r²SCAN single point with density of states, 2 runs (18 atoms, 256 k-points, 1,792-point k-mesh for the density of states, spin-polarised): 4.1 to 4.3 min each on 16 vCPUs (AMD EPYC).", "Of these, the runs added for the analysis of the shells (methods run: r²SCAN) used 66 vCPU-minutes.", "Of these, the runs added for the analysis of the Fermi level (methods run: r²SCAN) used 69 vCPU-minutes.", "A calculation may also rest on runs that weren't added for it."]}}